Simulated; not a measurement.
{"formula": "Be5Te3Se2", "space_group": "I-4m2", "property": "refractive index and optical absorption", "method": {"name": "r²SCAN by independent particles, moved to HSE06's gap, without excitons, local fields, phonons or spin–orbit coupling", "program": "dft", "known_error": "In our tests on 54 crystals with direct gaps over 1.2 eV, it missed the refractive index measured below the gap by 3% on average, while Abbe numbers were about a quarter too high, and absorption near the edge was often only half the measured."}, "notes": ["If p, d or f levels of Te form a band edge, spin–orbit coupling mixes them, which can brighten a weak or forbidden transition, though not one that parity forbids, and can shrink the spread between polarisations.", "The onsets share the error of HSE06's gap. In our tests on 150 semiconductors to which it gave 1 to 4 eV, HSE06 missed the measured gap by 0.3 eV on average, and was up to about 1 eV too narrow in ionic ones.", "The remaining notes are on the crystal's structure and ground state.", "The gap in r²SCAN is typically 20 to 30% too narrow, by our tests.", "With spin–orbit coupling a gap in r²SCAN is usually too narrow, so it needn't be nearer the real one than the gap without."], "caution": "Some of these results are doubtful; see the notes after them.", "values": {"refractive_index_at_long_wavelengths": 2.53, "electronic_permittivity": 6.39, "refractive_index_at_589_nm": 2.65, "refractive_index_at_589_nm_by_polarisation": {"across c": 2.65, "along c": 2.66}, "birefringence_at_long_wavelengths": 0.01, "birefringence_at_589_nm": 0.014, "abbe_number": null, "onset_of_direct_absorption_at_1_per_μm_eV": 3.94, "onset_above_band_gap_eV": 1.28, "onset_of_direct_absorption_at_10_per_μm_eV": 4.72, "direct_absorption_at_589_nm_per_μm": 0, "efficiency_of_an_ideal_solar_cell_0.5_μm_thick_by_direct_absorption_percent": 0.9}, "structure": {"cell": {"a": 3.871, "c": 27.198}, "sites": [["Be", "2a", 0, 0, 0], ["Be", "4e", 0, 0, 0.1968], ["Be", "4e", 0, 0, 0.4098], ["Te", "2c", 0, 0.5, 0.25], ["Te", "4f", 0, 0.5, 0.6437], ["Se", "4f", 0, 0.5, 0.0451]], "relaxed_in": "r²SCAN", "starting_structure": "a calculated one, made by putting other elements into a structure from the Materials Project or the Crystallography Open Database and relaxing it with the learned potential PET-OMat"}, "ground_state": {"method": "r²SCAN", "program": "dft", "energy_above_hull_meV_per_atom": 34, "magnetic_order": "none"}, "notes_on_the_results": {"notes": ["Every transition is moved up by 0.33 eV, which makes the least direct gap 2.70 eV, as in HSE06. The band gap in HSE06 is 2.66 eV, and without phonons nothing is absorbed between the two.", "The transition across r²SCAN's least direct gap, at Γ, is weak: its Kane energy 2|p|²/m is 0.09 eV, as a mean over polarisations (0.14 across c and 0.00 along c). That is summed over the 2 transitions within about 0.03 eV of the lowest. The first transition at that point whose mean Kane energy is 1 eV or more lies 1.26 eV higher.", "Direct absorption that is under 1 per μm, but can still matter in a thick piece, begins at the least direct gap of 2.70 eV.", "Some polarisation reaches 1 per μm at 3.80 eV, and at 3.99 eV all of them do, a spread of 0.19 eV. By axis, it is first reached at 3.99 eV across c and 3.80 eV along c.", "Up to 10 eV, the mean ε₂, smoothed, has a peak of 24 at 6.1 eV.", "The mean index rises by 0.0957 from 656 to 486 nm, for an Abbe number of 17.3, which doesn't count, since the crystal absorbs at or near those wavelengths.", "Sunlight (AM1.5G) offers 4.4 mA/cm² above the band gap of 2.66 eV, of which a film 500 nm thick on a mirror, with no reflection at its front, absorbs 0.4. With only the radiative loss of a perfect absorber with that gap, a film's efficiency would be 0.9%.", "Spin–orbit coupling, which is left out, narrows the least direct gap by 0.29 eV, and may move the onsets by as much. A solar cell's efficiency could be far from this one."]}, "run_times": {"this_property": ["HSE06 single point with band energies (10 atoms, 49 k-points, bands at 3 k-points): 30 s on 16 vCPUs (AMD EPYC).", "r²SCAN single point with independent-particle optics, 2 runs (10 atoms, 81 k-points): 13 s (1 k-point for the optics, 17 empty bands) and 1.7 min (40 empty bands) on 4 vCPUs (AMD EPYC).", "Together these used 16 vCPU-minutes."]}}